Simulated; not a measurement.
{"formula": "CsCoHP3O10", "space_group": "C2", "property": "effective masses", "method": {"name": "r²SCAN+U without spin–orbit coupling or phonons, as the bare bands' conductivity masses, averaged over each edge's carriers at 300 K", "program": "The DFT code and BoltzTraP2 26.3.1"}, "notes": ["A carrier's mass is the harmonic mean over directions.", "The distance to the next band is the least at one k-point, among the states within 0.1 eV of the edge.", "The moments are held in their order, which a real crystal may have lost at 300 K. Another order, even of nearly the same energy, can halve or double a heavy mass.", "Values are capped at 50 mₑ. A heavier mass is only rough, and the interpolation's noise can make it far too light.", "These masses can depend strongly on the U, and with the same U two codes differed by a quarter in one of our tests. Real carriers in such a crystal may hop as small polarons, which are left out.", "The remaining notes are on the crystal's structure and ground state.", "In our tests on oxides, the gap in r²SCAN with a U missed measured ones by 0.5 eV on average, and was about as often too wide as too narrow.", "r²SCAN+U can choose the wrong magnetic order, or give one to a crystal that really has none."], "caution": "Some of these results are doubtful; see the notes after them.", "values": {"electron_mass_mₑ": "over 50", "electron_masses_by_direction_mₑ": {"along b": 47, "at 10° from c": "over 50", "at 10° from the normal to the bc plane": "over 50"}, "electron_density_of_states_mass_mₑ": 17, "effective_density_of_conduction_states_at_300_K_per_cm3": 1.7e+21, "distance_to_the_next_conduction_band_of_its_spin_eV": 0.17, "hole_mass_mₑ": 3.9, "hole_masses_by_direction_mₑ": {"along a": 2.5, "along b": 2.7, "normal to the ab plane": "over 50"}, "hole_density_of_states_mass_mₑ": 6.4, "effective_density_of_valence_states_at_300_K_per_cm3": 4e+20, "distance_to_the_next_valence_band_of_its_spin_eV": 0.13}, "structure": {"cell": {"a": 9.096, "b": 8.813, "c": 6.302, "beta": 112.45}, "sites": [["Cs", "2a", 0, 0, 0], ["Co", "2b", 0, 0.6668, 0.5], ["H", "2b", 0, 0.2557, 0.5], ["P", "2a", 0, 0.5687, 0], ["P", "4c", 0.1802, 0.3848, 0.3948], ["O", "4c", 0.0587, 0.2586, 0.3591], ["O", "4c", 0.0553, 0.6589, 0.8435], ["O", "4c", 0.1419, 0.4582, 0.1419], ["O", "4c", 0.1503, 0.8328, 0.529], ["O", "4c", 0.1636, 0.5111, 0.5485]], "relaxed_in": "r²SCAN+U (U = 2.3 eV on Co)", "starting_structure": "a calculated one from the Open Quantum Materials Database"}, "ground_state": {"method": "r²SCAN+U", "program": "dft", "energy_above_hull_meV_per_atom": 0, "magnetic_order": "antiferromagnetic", "kind_of_order_is_decided_in_this_method": false}, "notes_on_the_results": {"notes": ["Electrons: 47.2 mₑ along b, 130 at 10° from c and 200 at 10° from the normal to the bc plane, with a harmonic mean of 88. Their density-of-states mass, with all bands and valleys, is 16.7 mₑ. At the edge's own wavevector, the next band of its spin lies 0.25 eV higher. Among the states within 0.1 eV of the edge, that vertical distance falls to about 0.17 eV.", "Holes: 2.49 mₑ along a, 2.71 along b and 1200 normal to the ab plane, with a harmonic mean of 3.89. Their density-of-states mass, with all bands and valleys, is 6.37 mₑ. At the edge's own wavevector, the next band of its spin lies 0.33 eV lower. Among the states within 0.1 eV of the edge, that vertical distance falls to about 0.13 eV.", "The gap of these bands, 1.62 eV, is well under HSE06's, 2.96, but HSE06 can overstate the gaps of such compounds, so either may be the nearer.", "The magnetic cell is twice as large as the crystal's primitive cell. That folds the bands, so the next band can be the same one, brought from another wavevector."], "on_the_method": {"known_error": "We have no test on magnets or on bands as narrow as its electrons' and holes', whose masses depend strongly on the functional and the U, and whose real carriers often hop as small polarons."}}, "run_times": {"this_property": ["r²SCAN+U single point with band energies, 5 runs (32 atoms, 84 k-points, spin-polarised): from 21 s (bands at 1 k-point) to 6.7 min (bands at 320 k-points) on 16 vCPUs, summing to 16 min.", "BoltzTraP2, band interpolation and Boltzmann transport (32 atoms, 12 bands, 264 irreducible k-points): 7 s on 4 vCPUs (Intel Xeon).", "Together these used 4.2 vCPU-hours."]}}